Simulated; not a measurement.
{"formula": "Pd5PtGa2", "space_group": "Pbam", "property": "relaxed structure and formation energy", "method": {"name": "r²SCAN", "program": "dft", "known_error": "On alloys and other crystals with few anions or none in our tests, it missed measured formation enthalpies by 0.05 eV per atom and volumes by 1.5% on average. Its competing phases and elements may have used any of our builds. Put on one zero, their energies agreed within 0.13 meV per atom in nine of ten, but about one magnetic run in fifty ended in another state."}, "notes": ["A learned potential took the relaxation's first steps, and DFT finished it. No distortion of lower symmetry was looked for, except any that an order of spins or orbitals brings, so the crystal may be unstable against one.", "The values with spin–orbit coupling rest on a further run, with no atom moved. All the others leave it out.", "The hull is built from a list of measured and predicted phases of these elements, in the same method. Most of those were relaxed by a learned potential and then loosely by DFT, which in a few left the potential's cell as it was.", "In our tests the cohesive energies of 22 transition metals missed by 0.4 eV per atom on average, and a compound carries its elements' errors in proportion.", "The states at the Fermi level are averaged over about 0.1 eV.", "A label such as Pd1 counts that element's sites, in the structure's order.", "The formation energy is relative to fcc Pd (ferromagnetic in r²SCAN, unlike the real metal; the moments lower that metal by about 10 meV per Pd atom), fcc Pt and α-Ga.", "Our list of phases has no other structure of this formula, so none was compared."], "values": {"formation_energy_eV_per_atom": -0.448, "energy_above_hull_meV_per_atom": 55, "cohesive_energy_eV_per_atom": 4.43, "band_gap_eV": 0.0, "states_at_fermi_level_per_eV_per_atom": 0.85, "unenhanced_sommerfeld_coefficient_mJ_per_K2_per_mol_of_atoms": 2.0, "density_g_per_cm3": 12.24, "volume_Å3_per_atom": 14.7, "magnetic_order": "none", "formation_energy_with_spin_orbit_eV_per_atom": -0.443, "band_gap_with_spin_orbit_eV": 0.0, "states_at_fermi_level_with_spin_orbit_per_eV_per_atom": 0.79, "dimensions_of_bonding": 3, "is_polar": false, "nearest_neighbours_Å": {"Pd–Ga": 2.74, "Pd–Pd": 2.74, "Pt–Ga": 2.74}, "neighbours": {"Pd1": "4 Ga at 2.74 Å, 6 Pd at 2.75 Å and 2 Pt at 2.75 Å [cuboctahedron]", "Pd2": "7 Pd (4 at 2.74 and 3 at 2.75 Å), 4 Ga (2 at 2.75 and 2 at 2.76 Å) and 1 Pt at 2.76 Å [cuboctahedron]", "Pd3": "6 Pd (4 at 2.74 and 2 at 2.75 Å), 4 Ga (3 at 2.75 and 1 at 2.76 Å) and 2 Pt at 2.76 Å [cuboctahedron]", "Pt": "4 Ga at 2.74 Å and 8 Pd (2 at 2.75 and 6 at 2.76 Å) [cuboctahedron]", "Ga": "2 Pt at 2.74 Å and 10 Pd (2 at 2.74, 5 at 2.75 and 3 at 2.76 Å) [cuboctahedron]"}, "shortest_distances_of_other_pairs_Å": {"Ga–Ga": 3.86, "Pt–Pt": 3.88}, "lowest_mixture_of_other_formulas": [{"formula": "Pd13Ga5", "space_group": "C2/m", "share_of_atoms": 0.818, "formation_energy_eV_per_atom": -0.558, "structure_is_from": "the Materials Project"}, {"formula": "Pt3Ga", "space_group": "P4/mbm", "share_of_atoms": 0.091, "formation_energy_eV_per_atom": -0.48, "structure_is_from": "the Materials Project"}, {"formula": "Pd3Pt5", "space_group": "R-3m", "share_of_atoms": 0.091, "formation_energy_eV_per_atom": -0.036, "structure_is_from": "Alexandria"}], "energy_above_that_mixture_meV_per_atom": 55}, "structure": {"cell": {"a": 5.504, "b": 11.012, "c": 3.881}, "sites": [["Pd", "2a", 0, 0, 0], ["Pd", "4g", 0.0015, 0.2497, 0], ["Pd", "4h", 0.2485, 0.8736, 0.5], ["Pt", "2c", 0, 0.5, 0], ["Ga", "4h", 0.2488, 0.6237, 0.5]], "relaxed_in": "r²SCAN", "before_relaxation": {"source": "a calculated one from the Alexandria database", "space_group": "Pbam", "cell": {"a": 5.539, "b": 11.075, "c": 3.943}, "sites": [["Pd", "2a", 0, 0, 0], ["Pd", "4g", 0.0008, 0.2501, 0], ["Pd", "4h", 0.2487, 0.8742, 0.5], ["Pt", "2c", 0, 0.5, 0], ["Ga", "4h", 0.2494, 0.6241, 0.5]]}}, "notes_on_the_results": {"notes": ["No lower state came from starting with parallel or opposed spins."]}, "run_times": {"relaxation_and_ground_state": ["The learned potential PET-MAD, first guess at the structure, which DFT may not use (16 atoms): 15 s on 4 vCPUs (AMD EPYC).", "r²SCAN single point, 5 runs (16 atoms): from 28 s (140 k-points, light settings) to 54 s (40 k-points, spin-polarised) on 4 vCPUs (Intel Xeon), summing to 2.9 min.", "r²SCAN single point, 18 runs: from 8 s (16 atoms, 140 k-points, spin-polarised, light settings) to 99 s (32 atoms, 84 k-points, spin-polarised, light settings) on 16 vCPUs, summing to 7.5 min.", "r²SCAN relaxation (16 atoms, 180 k-points, 5 steps): 16 s on 16 vCPUs (Intel Xeon).", "r²SCAN single point with band energies (16 atoms, 180 k-points, bands at 183 k-points): 37 s on 16 vCPUs (Intel Xeon).", "r²SCAN single point with density of states (16 atoms, 108 k-points, 864-point k-mesh for the density of states): 43 s on 16 vCPUs (Intel Xeon).", "r²SCAN+SOC single point with density of states (16 atoms, 108 k-points, 864-point k-mesh for the density of states): 85 s on 16 vCPUs (Intel Xeon).", "Together these used 3.0 vCPU-hours."]}}